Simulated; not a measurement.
{"formula": "YMg2GaGe2", "space_group": "Pmc2_1", "property": "plasma frequency and Fermi velocity", "method": {"name": "r²SCAN", "program": "The DFT code and BoltzTraP2 26.3.1", "known_error": "In our tests on 28 metals, its plasma frequencies missed the measured ones by 13% in the median and were mostly too high, most of all in the magnets Fe and FeSn, at 1.7 and 2.6 times the measured."}, "notes": ["BoltzTraP2 interpolated the bands from 990 irreducible k-points. The sums over the Fermi surface are at 300 K, without spin–orbit coupling. The plasma frequency is Drude's, unscreened. All electrons are taken to have one mean free path λ, which isn't calculated. Correlations that make electrons heavier are left out."], "values": {"plasma_frequency_eV": 3.42, "rms_fermi_velocity_1e5_m_per_s": 4.88, "resistivity_times_mean_free_path_1e-16_ohm_m2": 21.6, "lowest_plasma_frequency_eV": 2.92, "highest_plasma_frequency_eV": 3.81, "resistivity_times_mean_free_path_along_best_axis_1e-16_ohm_m2": 16.9, "resistivity_times_mean_free_path_along_worst_axis_1e-16_ohm_m2": 28.7}, "structure": {"cell": {"a": 4.109, "b": 8.667, "c": 6.85}, "sites": [["Y", "2a", 0, 0.082, 0], ["Mg", "2a", 0, 0.3168, 0.4119], ["Mg", "2b", 0.5, 0.4296, 0.0896], ["Ga", "2b", 0.5, 0.1887, 0.6894], ["Ge", "2a", 0, 0.3798, 0.799], ["Ge", "2b", 0.5, 0.1285, 0.3052]], "relaxed_in": "r²SCAN", "starting_structure": "a calculated one from the Alexandria database"}, "ground_state": {"method": "r²SCAN", "program": "dft", "energy_above_hull_meV_per_atom": 130, "magnetic_order": "none"}, "notes_on_the_results": {"notes": ["The plasma frequency is 3.81 eV along a, 3.47 along b and 2.92 along c, with a root mean square of 3.42. On their own k-mesh, these sums have 0.38 states per eV and atom at the Fermi level.", "The resistivity times λ is 16.9 × 10⁻¹⁶ Ω m² along a, 22.3 along b and 28.7 along c, with a harmonic mean of 21.6."]}, "run_times": {"this_property": ["r²SCAN single point with band energies, 7 runs (12 atoms, 200 k-points): from 15 s (bands at 69 k-points) to 40 s (bands at 990 k-points) on 16 vCPUs (AMD EPYC), summing to 3.1 min.", "BoltzTraP2, band interpolation and Boltzmann transport, 4 runs (12 atoms, 6 bands): from 4 s (385 irreducible k-points) to 8 s (990 irreducible k-points) on 4 vCPUs (AMD EPYC), summing to 22 s.", "Together these used 51 vCPU-minutes."]}}